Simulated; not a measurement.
{"formula": "CoIrSb6", "space_group": "C2/m", "property": "Mössbauer parameters", "of": {"nucleus": "121Sb"}, "method": {"name": "r²SCAN", "program": "dft", "known_error": "In our tests its isomer shifts missed 16 measured ones by 0.5 mm/s on average, and its quadrupole couplings missed 83 measured ones of various elements, three of them Sb's, by 10% in the median."}, "notes": ["The parameters are for atoms at rest. Velocities are for the γ ray of 37.13 keV. The coupling is eQVzz, for the ground level's tabulated quadrupole moment Q of −543 mb (Stone, IAEA, INDC(NDS)-0833, 2021). A site's number counts its element's sites in the structure's order.", "The isomer shift is against InSb, from the density at the nucleus by a straight line that is fitted to the measured shifts of 16 sites. In our tests that line put InSb itself at +0.47 mm/s, and not at zero. How well it ranks similar crystals hasn't been tested.", "Spin–orbit coupling is left out, which can move the gradients at and beside Ir and Sb. In our tests it moved some heavy elements' by next to nothing, and Bi's in Bi₂Se₃ by over half.", "Where the asymmetry is near 1, the signs and Vzz's axis say little.", "The remaining notes are on the crystal's structure and ground state.", "r²SCAN puts the magnetic metals Cr, Fe and Co too low in energy beside many of their compounds, so one that has been made can seem unstable, most of all where that element is among its competing phases.", "The ground state's two gaps alone don't show whether spin–orbit coupling has inverted the bands."], "caution": "The crystal's structure or ground state is in some doubt; see the notes after the results.", "structure": {"cell": {"a": 12.962, "b": 9.204, "c": 9.195, "beta": 134.78}, "sites": [["Co", "4e", 0.25, 0.25, 0], ["Ir", "4f", 0.25, 0.25, 0.5], ["Sb", "4i", 0.1526, 0, 0.3112], ["Sb", "4i", 0.1586, 0, 0.9919], ["Sb", "8j", 0.0064, 0.337, 0.6623], ["Sb", "8j", 0.163, 0.3442, 0.1572]], "relaxed_in": "r²SCAN", "starting_structure": "a calculated one from the Alexandria database"}, "values": {"sites": {"Sb1": {"isomer_shift_mm_per_s": -0.05, "quadrupole_coupling_mm_per_s": 8.01, "Vzz_1e21_V_per_m2": -18.3, "asymmetry": 0.87, "Vzz_axis": "along b"}, "Sb2": {"isomer_shift_mm_per_s": -0.61, "quadrupole_coupling_mm_per_s": 6.78, "Vzz_1e21_V_per_m2": -15.5, "asymmetry": 0.46, "Vzz_axis": "along b"}, "Sb3": {"isomer_shift_mm_per_s": -0.36, "quadrupole_coupling_mm_per_s": 7.51, "Vzz_1e21_V_per_m2": -17.1, "asymmetry": 0.68, "Vzz_axis": "at 30° to its shortest bond (to Co)"}, "Sb4": {"isomer_shift_mm_per_s": -0.35, "quadrupole_coupling_mm_per_s": 7.51, "Vzz_1e21_V_per_m2": -17.1, "asymmetry": 0.67, "Vzz_axis": "along c"}}, "mean_isomer_shift_mm_per_s": -0.35}, "ground_state": {"method": "r²SCAN", "program": "dft", "energy_above_hull_meV_per_atom": 7, "magnetic_order": "none"}, "notes_on_the_results": {"notes": ["By Löwdin's projections, Sb1's valence shell holds 1.68 s and 3.27 p electrons, of which the p orbital along the axis of Vzz holds 1.19 electrons, and the two across it 1.04 each on average; Sb3's valence shell holds 1.70 s and 3.29 p electrons, of which the p orbital along the axis of Vzz holds 1.20 electrons, and the two across it 1.05 each on average; Sb4's valence shell holds 1.70 s and 3.29 p electrons, of which the p orbital along the axis of Vzz holds 1.20 electrons, and the two across it 1.05 each on average. These counts move charge from anions to cations, so they compare only between sites with like neighbours, and to about 0.03 electron. In our tests an imbalance of under 0.2 electron followed the gradient poorly. In a few test crystals an s electron was worth about −19 mm/s of shift, and a p electron +1.", "The remaining notes are on the crystal's structure and ground state.", "In r²SCAN, a gap as narrow as this crystal's is often half the real one, or less."]}, "run_times": {"this_property": ["r²SCAN single point with electric field gradients (16 atoms, 105 k-points): 6 s on 16 vCPUs (AMD EPYC).", "r²SCAN single point (16 atoms, 105 k-points): 17 s on 16 vCPUs (AMD EPYC).", "Together these used 6.1 vCPU-minutes."]}}